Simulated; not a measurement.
{"formula": "SrPt2GaSi", "space_group": "P4/nmm", "property": "optical response and colour of a metal", "method": {"name": "r²SCAN", "program": "dft", "known_error": "In our tests on 21 metals, its reflectance near 633 nm missed the measured one by 4 percentage points in the median, but by 19 to 28 in copper, TiN and AuAl₂, and in an earlier test by 38 in VN."}, "notes": ["The spectrum is that of independent particles, without local fields or spin–orbit coupling. The free electrons' damping isn't calculated, but taken as 0.1 eV. The transitions between bands are smeared by 0.1 eV, and their lifetimes, which would smooth peaks and dips, are left out.", "A reflectance is a flat surface's at normal incidence, and the colour is that of its mirror reflection in daylight. They and ε are means over polarisations. The film is free-standing and has that mean ε, and the sunlight is AM1.5G. The sphere is far smaller than the wavelength, and a value for a range is a mean over photon energy.", "The lowest plasmon is taken as the first energy at which ε₁ rises through zero with an ε₂ under 2, or under 5 if that zero is sharp. The strongest peak of energy loss can lie far higher. Over 8 eV ε₁ often grazes zero, so the plasmon can be many eV wide, and another zero could have counted. Its energy hasn't been tested against measurement."], "structure": {"origin_choice": 2, "cell": {"a": 4.34, "c": 10.08}, "sites": [["Sr", "2c", 0.25, 0.25, 0.2491], ["Pt", "2a", 0.75, 0.25, 0], ["Pt", "2c", 0.25, 0.25, 0.6407], ["Ga", "2b", 0.75, 0.25, 0.5], ["Si", "2c", 0.25, 0.25, 0.8807]], "relaxed_in": "r²SCAN", "starting_structure": "a calculated one from the Open Quantum Materials Database"}, "values": {"unscreened_plasma_energy_of_free_electrons_eV": 4.79, "least_unscreened_plasma_energy_over_polarisations_eV": 3.65, "polarisation_of_plasmon_and_onset": "across c", "lowest_plasmon_eV": 14.41, "interband_onset_eV": null, "reflectance_percent": {"450 nm": 58, "550 nm": 59, "633 nm": 64, "650 nm": 65}, "permittivity_at_633_nm": {"ε1": -9.3, "ε2": 11}, "interband_ε2": {"0.5 eV": 81, "0.75 eV": 59, "1 eV": 38, "1.25 eV": 22, "1.5 eV": 16, "2 eV": 11, "3 eV": 5.4, "5 eV": 5.1}, "plasmonic_quality_−ε1/ε2_at_633_nm": 0.81, "colour_CIELAB": {"L*": 81, "a*": 3, "b*": 2, "C*": 4}, "sunlight_absorbed_by_an_opaque_piece_percent": 33, "daylight_through_a_10_nm_film_percent": 38, "width_of_hyperbolic_range_eV": 0.0, "absorption_of_a_small_sphere_in_water_um2_per_um3": {"400 to 700 nm": 30, "700 to 1350 nm": 5.3}, "mean_interband_ε2_from_800_to_2500_nm": 40}, "ground_state": {"method": "r²SCAN", "program": "dft", "energy_above_hull_meV_per_atom": 0, "magnetic_order": "none"}, "notes_on_the_results": {"notes": ["The free electrons' plasma energy is 4.79 eV (5.3 across c and 3.7 along c). The plasmon is given for light polarised across c, where the crystal conducts best. That polarisation's ε₁ first rises through zero at 4.59 eV, but with an ε₂ of 4.8 that is too damped to count as a plasmon. With such a loss a zero counts only if its width is under a fifth of its energy, and this one's width is 3.19 eV. The lowest zero that is sharp, or has little loss, is the plasmon at 14.41 eV. By axis, the lowest plasmons are: none under 8 eV (a zero at 4.59 eV is too damped) across c and 3.09 eV along c.", "Up to 8 eV, the mean ε₂ of the transitions between bands has local peaks of 7.3 at 3.5 eV and 6.2 at 6.0 eV. For light polarised across c, the ε₂ of the transitions between bands is already over 1 at 0.3 eV, the lowest energy that is looked at, so no onset is given. A clear window, in which it stays under 1 just above the plasmon, is looked for only where the plasmon lies under 5 eV.", "At 633 nm, by axis, ε is −5.5 + 12i across c and −17 + 11i along c. Depending on the polarisation, it reflects 57% across c and 78% along c, a contrast of 21 points.", "Between 0.5 and 5 eV, a small sphere of it in water absorbs with its most prominent peak at 2.91 eV, where its cross-section for each volume is 63 μm² per μm³ and ε is −2.7 + 2.5i for the polarisation that absorbs most. The sphere's plasmon needs ε₁ near −3.5 and a small ε₂.", "From 6.06 eV to 7.94 eV, ε₁ is negative for one polarisation and positive for another, and that is the widest of several such stretches. But to count as hyperbolic it has to be larger in size than ε₂ in both, and no such range is 0.05 eV wide. Within that stretch it comes nearest at 6.75 eV, where ε is 0.50 + 5.4i across c and −0.55 + 5.6i along c."]}, "run_times": {"this_property": ["r²SCAN single point with independent-particle optics (10 atoms, 294 k-points, 86 empty bands): 24 min on 4 vCPUs (AMD EPYC)."]}}